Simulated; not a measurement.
{"fragment": "CH3CC", "formula": "C3H3", "face": "θ-CuAl₂(001)", "about": "Part of a network of reactions for the thermal atomic layer deposition of CuAl2 on itself. The slab was cut from the crystal at rev-vdW-DF2's lattice (a = 6.044, c = 4.870 Å), and is 7.1 Å thick, with its lowest 55% of atoms held and Al outermost. In rev-vdW-DF2 it had the lowest surface energy of 29 endings of 9 low-index faces that aren't polar, each in its smallest cell, at chemical potentials midway between those of the film's equilibria with its two neighbouring solids. In rev-vdW-DF2's tests of this slab with Cl, CO and an adatom, a finer k-mesh than the energies' moved an energy of adsorption by up to 0.07 eV (5.8%), a wider cell (where the site was the same) by 0.02 eV (1.8%), and more held layers by 0.10 eV (8.0%), where the percentages are of those energies' mean size. The film is taken to be this form of the crystal, though it may grow in another, or be amorphous.", "method": "Plane-wave PAW DFT. rev-vdW-DF2 made the structures and vibrations, from starts that learned potentials proposed, and r²SCAN+rVV10, optB88-vdW and RPBE are single points on those structures. optB88-vdW is close kin to rev-vdW-DF2, so their agreement shows little, and RPBE has no dispersion, so it binds large fragments too weakly. A star marks what is adsorbed. Each fragment is alone in its cell on a clean face, where a film that grows is crowded and rough. Energies are electronic, with no zero-point energy unless they say so. The slab is Al64Cu24, with its lowest 48 atoms held, in a cell of 1.46 nm² by 25 Å, with a dipole correction. Its k-mesh is 3×3 for structures and 3×3 for energies, which are extrapolated from a Gaussian smearing of 0.2 eV. Each energy had a search for lower electronic states. rev-vdW-DF2's also tested for a magnet, and the other methods have spin only where it found one. Free molecules and solids were relaxed in rev-vdW-DF2 too, in cells and meshes of their own, and each method has one cutoff for them and the slab. Atoms count as bonded within 1.22 times the sum of their covalent radii plus 0.1 Å, and hollows of different stacking aren't told apart. Wavenumbers are with the slab held still, so by the reduced mass the stretch of a bond to one of its atoms is too low, by up to about half where that atom is much the lighter.", "search": "The learned potential PET-MAD relaxed 112 starts, which were made by docking it at random sites. It then tried 64 changes to the lowest. Another learned potential relaxed 144 more starts. DFT relaxed 5 of the proposed structures.", "known_errors": ["Against 9 binding energies of H, O and small molecules on Ru, Rh and Ir, derived from measurements, the mean absolute error was 0.33 eV (29% of the mean size) in rev-vdW-DF2, 0.49 (43%) in r²SCAN+rVV10, 0.33 (29%) in optB88-vdW and 0.29 (25%) in RPBE. In rev-vdW-DF2, all of them were too strong. RPBE's error is mostly that of NH₃ and two alkanes, which it binds too weakly or not at all. In rev-vdW-DF2, 7 differences between them of over 0.2 eV (0.61 on average) were 25% off, and 100% had the right sign. So rev-vdW-DF2 missed our pass mark (0.2 eV and 25%, with differences under 50% off and 85% right in sign). Trends between faces are barely tested. No measured case had a halogen, a precursor or a large ligand, or was on Mo or a compound.", "A random 75 early fragments were searched again, about three times as hard and from another seed. In rev-vdW-DF2 that found a state over 0.1 eV lower (3% of a mean formation energy) in 6 of them, by at most 0.8 eV. The larger ones among them had had about 50 to 65 starts on PET-MAD, where later ones have 112."], "formation_energy_eV": {"reaction": "3 CH4(g) → CH3CC* + 4.5 H2(g)", "rev-vdW-DF2": 3.64, "r²SCAN+rVV10": 4.1, "optB88-vdW": 3.5, "RPBE": 4.37, "range": "0.87 eV, 22% of their mean size (0.60 eV without RPBE)", "signs": "agree"}, "in_rev-vdW-DF2": {"bonded": "C to 3 Al; C to 2 Al", "bonds_to_the_slab_Å": {"C1–Al(s)": [2.0, 2.05, 2.08], "C2–Al(s)": [2.11, 2.25]}, "own_bonds_Å": {"C1–C2": 1.4, "C2–C3": 1.51, "C3–H4": 1.1, "C3–H5": 1.1, "C3–H6": 1.1}, "bader_charge_e": -2.41, "bader_charges_e": {"C1": -1.68, "C2": -0.77, "C3": 0.01, "H4": 0.01, "H5": -0.0, "H6": 0.03}, "work_function_eV": {"clean": 4.06, "with_it": 3.98}, "largest_move_of_a_slab_atom_Å": 0.83, "wavenumbers_cm-1": "87 152 166 272 339 357 459 586 880 949 1039 1264 1332 1411 1416 2898 2958 2980", "poses_and_their_eV_above_it_on_the_structures_mesh": [["C to 3 Al; C to 2 Al", 0.0], ["C to 3 Al; C to 1 Al", 0.12], ["C to 3 Al and 1 Cu; C to 2 Al", 0.14], ["C to 2 Al; C to 1 Al", 0.26]], "structure_Å": "C1 0.00 0.00 1.22; C2 0.48 -1.22 1.72; C3 -0.05 -1.88 2.96; H4 -1.08 -1.56 3.20; H5 -0.02 -2.98 2.89; H6 0.59 -1.60 3.81; Al(s) -1.43 1.29 0.51; Al(s) -0.80 -1.36 -0.14; Al(s) 1.33 0.84 -0.01; Al(s) 1.92 -2.13 0.47"}, "doubts": ["Some of these results are doubtful; see the notes after them."], "notes_on_the_results": {"doubts": ["It moves distant atoms of the slab by up to 0.53 Å, so its energy may include a change of the face itself."]}, "run_times": ["a search for a fragment's poses with the learned potential PET-MAD (94 atoms): 723 s on 16 vCPUs (AMD EPYC).", "relaxations with a learned potential, and not DFT (94 atoms): 23 s on one shared H100.", "rev-vdW-DF2 relaxation of a slab, 6 runs (88 to 94 atoms): 45 to 352 s each on 16 vCPUs (AMD EPYC).", "rev-vdW-DF2 single point on a slab, with a search for lower electronic states, 3 runs (88 to 94 atoms): 29 to 426 s each on 16 vCPUs (AMD EPYC).", "r²SCAN+rVV10 single point on a slab, with a search for lower electronic states, 2 runs (88 to 94 atoms): 112 to 180 s each on 16 vCPUs (AMD EPYC).", "optB88-vdW single point on a slab, with a search for lower electronic states, 2 runs (88 to 94 atoms): 32 to 56 s each on 16 vCPUs (AMD EPYC).", "RPBE single point on a slab, with a search for lower electronic states, 2 runs (88 to 94 atoms): 34 to 53 s each on 16 vCPUs (AMD EPYC).", "rev-vdW-DF2 force constants of an adsorbate by finite differences in the DFT code (94 atoms): 1,437 s on 16 vCPUs (AMD EPYC)."]}